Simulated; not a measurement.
{"formula": "GaAlP2", "space_group": "R3m", "property": "point defect", "of": {"defect": "P vacancy", "site": ["P", "3a", 0, 0, 0.6249]}, "method": {"name": "DD-RSH-CAM supercell at one k-point, with the atoms held where r²SCAN left them after a search in PBEsol, and corrected for its size", "program": "VASP 6.6.1, with our DFT code for the band gap and the permittivities, and pydefect 0.10.1 for the correction", "known_error": "Seven anion vacancies' levels were 0.2 eV from measured ones on average."}, "notes": ["The remaining notes are on the crystal's structure and ground state.", "The gap in r²SCAN is typically 20 to 30% too narrow, by our tests."], "caution": "Some of these results are doubtful; see the notes after them.", "structure": {"cell": {"a": 3.866, "c": 18.936}, "sites": [["Ga", "3a", 0, 0, 0], ["Al", "3a", 0, 0, 0.4997], ["P", "3a", 0, 0, 0.125], ["P", "3a", 0, 0, 0.6249]], "relaxed_in": "r²SCAN", "starting_structure": "a guess, made by putting other elements into another crystal's structure, and relaxing or resizing it with learned potentials"}, "values": {"host_band_gap_eV": 2.37, "stable_charges": [3, 1, -1, -2], "further_charges_may_be_stable": true, "transition_levels": [{"charges": "+3/+1", "above_valence_band_eV": 0.4, "below_conduction_band_eV": 1.97}, {"charges": "+1/-1", "above_valence_band_eV": 1.33, "below_conduction_band_eV": 1.04}, {"charges": "-1/-2", "above_valence_band_eV": 2.35, "below_conduction_band_eV": 0.02}]}, "ground_state": {"method": "r²SCAN", "program": "our DFT code", "energy_above_hull_meV_per_atom": 3, "magnetic_order": "none"}, "notes_on_the_results": {"notes": ["Charges from +3 to −3 were calculated, in a supercell of 48 atoms whose images lie 10.2 Å apart. There, at one mean-value k-point, away from Γ, VASP relaxed 20 defect structures with PBEsol, and then, with r²SCAN, the best at each charge that the defect held. A relaxation stops, often at its first step in the second functional, once it is predicted to gain under 4 meV more in the first or 8 meV in the second, and that gain is counted. One that runs out of steps may have up to 50 meV left. The size correction (after Kumagai and Oba) uses a static permittivity of 10.4 to 10.5 by axis. Of two sites it is on the one that is lowest at a charge of +3, by 0.42 eV in PBEsol. Its other charges were started only there, and on another site its levels may differ.", "VASP then ran DD-RSH-CAM on seven of the defect's structures and on the perfect cell, with the atoms held. Those are the states that were stable in r²SCAN or might become so, and the hybrid hasn't tested any other charge. The valence-band top is the perfect cell's highest level, moved by r²SCAN's step from its k-point to the true top, and the gap of 2.4 eV is DD-RSH-CAM's by our DFT code. DD-RSH-CAM's share of exact exchange falls from 100% at short range to 12% at long range, which is the inverse of the crystal's electronic permittivity, and is half way between at 0.4 Å.", "As the Fermi level rises through the gap, the defect's charge goes from +3 to +1, then −1, then −2. (+3/+1) lies 0.40 eV above the valence-band top and 1.97 eV below the conduction-band bottom. It takes more than one electron at once, but there the charge +2 lies 0.08 eV higher, so near that a negative U isn't shown. (+1/−1) lies 1.33 eV above the valence-band top and 1.04 eV below the conduction-band bottom. It takes more than one electron at once, but there the charge 0 lies 0.02 eV higher, so near that a negative U isn't shown. (−1/−2) lies 2.35 eV above the valence-band top and 0.02 eV below the conduction-band bottom.", "Counting from the valence-band top, the study from r²SCAN's energies, in HSE06's gap of 2.3 eV, has (+3/+1) at 0.35 eV; (+1/0) at 1.21 eV; (0/−1) at 1.27 eV; (−1/−2) at 2.11 eV. That puts (+3/+1) 1.91 eV, (+1/0) 1.05 eV, (0/−1) 0.99 eV and (−1/−2) 0.15 eV below HSE06's conduction-band bottom.", "At a charge of +3, its 3 nearest Ga (at first 2.37 Å away) move about 0.5 Å outwards, and its nearest Al (at first 2.37 Å away) moves about 0.55 Å outwards. At a charge of +1, its 3 nearest Ga (at first 2.37 Å away) move by up to 0.4 Å outwards and 0.2 Å inwards, and its nearest Al (at first 2.37 Å away) moves about 0.1 Å inwards. At a charge of −1, its 3 nearest Ga (at first 2.37 Å away) move about 0.35 Å inwards, and its nearest Al (at first 2.37 Å away) moves about 0.35 Å inwards. At a charge of −2, with one unpaired electron and 37% of the atoms' spin on one Ga, its 3 nearest Ga (at first 2.37 Å away) move about 0.3 Å inwards, and its nearest Al (at first 2.37 Å away) moves about 0.85 Å inwards.", "That near the conduction-band bottom, and at so high a charge, (−1/−2) may not lie in the gap at all, given the error of the correction for the cell's size."]}, "run_times": {"this_property": ["Our DFT code, r²SCAN DFPT permittivity and Born charges with their ground state (4 atoms, 196 k-points, further k-points of its own for the field's response): 19 s on 4 vCPUs (AMD EPYC).", "Our DFT code, RPA@r²SCAN dielectric matrix at one q-point with its ground state (4 atoms, 4 k-points, 733 empty bands, 150 eV screening cutoff): 6 s on 4 vCPUs (AMD EPYC).", "Our DFT code, DD-RSH-CAM single point (4 atoms, 108 k-points): 11 s on 16 vCPUs (AMD EPYC).", "Our DFT code, DD-RSH-CAM's screened stand-in single point with band energies (4 atoms, 108 k-points, bands at 1 k-point): 16 s on 16 vCPUs (AMD EPYC).", "Our DFT code, r²SCAN single point (4 atoms, 108 k-points): 4 s on 4 vCPUs (AMD EPYC).", "Our DFT code, HSE06 single point with band energies (4 atoms, 108 k-points, bands at 1 k-point): 13 s on 16 vCPUs (AMD EPYC).", "Our DFT code, r²SCAN single point with band energies (4 atoms, 256 k-points, bands at 4 k-points): 3 s on 4 vCPUs (AMD EPYC).", "Our DFT code, r²SCAN DFPT Γ-point phonons, permittivity and Born charges with their ground state (4 atoms, 196 k-points, further k-points of its own for the field's response): 23 s on 4 vCPUs (AMD EPYC).", "pydefect, finite-size charge corrections, 29 runs: 2 to 3 s each on 4 vCPUs, summing to 69 s.", "Its runs, timed or not, include those on the perfect crystal, and the semilocal search for the defect's structures."]}}